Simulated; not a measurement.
{"formula": "Cs2Hg3S4", "space_group": "Ibam", "property": "the gap and the moments in a hybrid functional", "method": {"name": "a hybrid functional, starting from the crystal as relaxed in r²SCAN+rVV10", "program": "dft", "settings": {"hybrid": "r2SCAN0"}, "run_in": "r²SCAN0", "as_run": ["The DFT code calculated the crystal as relaxed in r²SCAN+rVV10, with no atom moved, in r²SCAN0, which has 25% exact exchange at every range, with the rest of exchange and correlation from r²SCAN."], "in_general": "Bands and any moments are made self-consistent in the hybrid from the ground state's magnetic order, with atoms held and without spin–orbit coupling. The less a crystal screens, the more exact exchange it needs. In our tests against 125 nonmagnetic solids' measured gaps, HSE06 was mostly nearer where PBE0 gave under 5 eV, which averaged 0.5 too wide. PBE0 was nearer above. Beyond 6.5 eV both fell short. The DFT code gives the levels and the moments, and our own scripts find the band edges among them."}, "notes": ["The DFT code calculated the crystal as relaxed in r²SCAN+rVV10, with no atom moved, in r²SCAN0, which has 25% exact exchange at every range, with the rest of exchange and correlation from r²SCAN."], "values": {"band_gap_by_r²SCAN0_in_eV": 3.83}, "structure": {"cell": {"a": 6.252, "b": 11.627, "c": 14.379}, "sites": [["Cs", "8j", 0.2407, 0.3799, 0], ["Hg", "4a", 0, 0, 0.25], ["Hg", "8g", 0, 0.3431, 0.25], ["S", "16k", 0.2215, 0.1326, 0.1414]], "relaxed_in": "r²SCAN+rVV10", "starting_structure": "a measured one from the Crystallography Open Database"}, "notes_on_the_results": {"notes": ["Band gap (r²SCAN0): 3.83 eV, direct, at Γ. The valence bands are as high at a point near k = (0.2, 0, 0), to within 0.01 eV. r²SCAN+rVV10's own gap is 2.26 eV, and direct. Here k is in the reciprocal axes of the conventional cell."]}, "run_times": {"this_calculation": ["r²SCAN0 single point with band energies (18 atoms, 24 k-points, bands at 3 k-points): 41 s on 32 vCPUs (AMD EPYC)."]}}